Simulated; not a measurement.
{"formula": "TlZnCrCl6", "space_group": "P312", "property": "magnetic ground state among collinear orders", "method": {"name": "r²SCAN+U+rVV10 (U = 1 eV on Cr)", "program": "dft", "known_error": "On oxides and halides with a U in our tests, it told rightly whether a magnet has a net moment or is an antiferromagnet in 158 of 184, missed measured ordered moments by 0.3 μB on average, and gave an order to 10 of 11 that really have none. Its competing phases and elements may have used any of our builds. Put on one zero, their energies agreed within 0.13 meV per atom in nine of ten, but about one magnetic run in fifty ended in another state."}, "notes": ["The moments are spins alone, and a site's is that within a sphere whose radius is about 0.4 of its atom's shortest bond.", "The values with spin–orbit coupling rest on a further run, with no atom moved and the spins started along c. All the others leave it out.", "In our tests on five chlorides and bromides, the gap in r²SCAN with a U was up to 1.5 eV too narrow.", "The nearest spins form triangles, whose three spins can't all be opposed. So a non-collinear order, which this search leaves out, may be lower."], "caution": "Some of these results are doubtful; see the notes after them.", "structure": {"cell": {"a": 6.219, "c": 7.047}, "sites": [["Tl", "1a", 0, 0, 0], ["Zn", "1d", "1/3", "2/3", 0.5], ["Cr", "1f", "2/3", "1/3", 0.5], ["Cl", "6l", 0.3719, 0.0109, 0.3067]], "relaxed_in": "r²SCAN+U+rVV10 (U = 1 eV on Cr)", "starting_structure": "a calculated one from the Alexandria database"}, "values": {"magnetic_order": "antiferromagnetic", "kind_of_order_is_decided_in_this_method": true, "net_moment_μB_per_formula_unit": 0.0, "site_moments_μB": {"Cr": [2.74, -2.74]}, "with_spin_orbit": {"sizes_of_spin_moments_μB": {"Cr": 2.74}}, "without_it_on_the_same_k_points": {"sizes_of_spin_moments_μB": {"Cr": 2.74}}, "list_of_orders": [{"order": "the ground state's order (spins opposed in 2/3 of the Cr–Cr pairs at 6.22 Å and all at 7.05 Å)", "energy_meV_per_magnetic_atom": -1.0}, {"order": "spins opposed in 2/3 of the Cr–Cr pairs at 6.22 Å and none at 7.05 Å", "energy_meV_per_magnetic_atom": -0.7}, {"order": "spins opposed in none of the Cr–Cr pairs at 6.22 Å and all at 7.05 Å", "energy_meV_per_magnetic_atom": 0.0}, {"order": "parallel spins", "energy_meV_per_magnetic_atom": 0}]}, "ground_state": {"method": "r²SCAN+U+rVV10", "program": "dft", "energy_above_hull_meV_per_atom": 42}, "notes_on_the_results": {"notes": ["By their coarse meshes of k-points, the list's energies can be several meV off.", "Spins are opposed in 2/3 of the Cr–Cr pairs at 6.22 Å and in all at 7.05 Å. The spins form alternating (101) layers, 4.3 Å apart. With its spins parallel, the net moment is 3.00 μB per formula unit, which counts the spin outside the spheres too.", "This is the lowest state found from five collinear starts. The list's distances and energies, per Cr, are from rougher runs with fewer k-points, on the structure relaxed from parallel spins. With the full k-points, and relaxed only where that promised a gain, this state lies 1.0 meV per Cr below parallel spins. Relaxing this order promised next to no gain, so its structure is the one to which the parallel start relaxed. The list leaves out the state without moments, which lies at +3350."]}}